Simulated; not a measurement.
{"formula": "In6MoO12", "space_group": "R-3", "property": "large polarons", "method": {"name": "r²SCAN, by Fröhlich's model and Feynman's solution of it, from the band masses, the Born charges and the vibrations at Γ", "program": "dft", "known_error": "In our tests on six simple semiconductors and halides, the electrons' coupling lay within 20% of the value that follows from measurements in five (listed by Devreese, arXiv:cond-mat/0004497) and was half of it in CuCl (whose measured phonon we took from memory), and holes, edges of d or f bands and compounds of Pb, Bi or Po weren't tested."}, "notes": ["Spin–orbit coupling is left out. Where an edge is made of the levels of In, other than s levels, it can change that carrier's mass severalfold, and the other values change with the mass.", "Masses are in electron masses, at the polar phonons' energy from each band edge, and α is the Fröhlich coupling. The model leaves out short-range forces, which can trap a carrier whatever its α.", "Here k is in the reciprocal vectors of the cell that is given.", "The remaining notes are on the crystal's structure and ground state.", "The gap in r²SCAN is typically 20 to 30% too narrow, by our tests."], "structure": {"cell": {"a": 9.508, "c": 8.951}, "sites": [["In", "18f", 0.0336, 0.2497, 0.6445], ["Mo", "3a", 0, 0, 0], ["O", "18f", 0.0172, 0.1768, 0.8814], ["O", "18f", 0.0195, 0.2187, 0.3946]], "relaxed_in": "r²SCAN", "starting_structure": "a calculated one from the Alexandria database"}, "values": {"electron_frohlich_coupling": null, "electron_polaron_binding_meV": null, "electron_polaron_mass_m_e": null, "hole_frohlich_coupling": 8.56, "hole_polaron_binding_meV": null, "hole_polaron_mass_m_e": null, "mean_longitudinal_polar_phonon_meV": 57}, "ground_state": {"method": "r²SCAN", "program": "dft", "energy_above_hull_meV_per_atom": 32, "magnetic_order": "none"}, "notes_on_the_results": {"notes": ["ε∞ is 5.19 and ε₀ is 73.0, and 1/ε∞ − 1/ε₀, as a mean over directions, is 0.177. The longitudinal polar modes that screen most lie between 22 and 86 meV. One mean stands for them only roughly.", "Electrons, at the zone-boundary point k = (0.5, 0.5, 0): the conductivity mass is 2.9, and α uses ⟨√m⟩² = 3.5. Summed over the polar modes, α is 5.31, and with a mean phonon of 57 meV the length √(ħ/2mω) is 4.4 Å. The polaron is bound by 326 meV, and its mass is 19. With the band's anisotropy, the coupling is taken to add to the polaron's mass as α = 5.95 would in a round band. By direction and band, the masses run from about 1.8 to 9.8 or more, so one mass stands for them only roughly. The polaron's mass is unsure, since at so strong a coupling it rises steeply with any error in α, and the carrier may trap itself. None of these numbers for the electrons counts as a value, since in r²SCAN another valley at Γ, or a flat stretch of the band, lies within 0.05 eV of their edge, and the model leaves that out.", "Holes, at the zone-boundary point k = (0, 1, 0.5): the conductivity mass is 7.0, and α uses ⟨√m⟩² = 9.0. Summed over the polar modes, α is 8.56, and with a mean phonon of 57 meV the length √(ħ/2mω) is 2.7 Å. The polaron is bound by 604 meV, and its mass is 420. The polaron's binding and mass count as no value, since so strongly coupled a carrier may well trap itself and hop, which a large polaron's model doesn't describe. Another valley at Γ, 0.07 eV further from the gap, is left out."]}, "run_times": {"this_property": ["r²SCAN DFPT Γ-point phonons, permittivity and Born charges with their ground state (19 atoms, 81 k-points, further k-points of its own for the field's response): 62 s on 16 vCPUs (AMD EPYC).", "r²SCAN DFPT Γ-point phonons with their ground state (19 atoms, 275 k-points): 84 s on 16 vCPUs (AMD EPYC).", "r²SCAN single point with band energies, 2 runs (19 atoms, 54 k-points): 6 s (bands at 77 k-points) and 12 s (bands at 189 k-points) on 16 vCPUs (AMD EPYC).", "r²SCAN single point with band energies, 3 runs (19 atoms, 54 k-points): from 7 s (bands at 7 k-points) to 9 s (bands at 13 k-points) on 4 vCPUs (AMD EPYC), summing to 23 s.", "Together these used 45 vCPU-minutes."]}}